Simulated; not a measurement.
{"formula": "AlSbO3", "space_group": "R-3", "property": "Bader charges", "method": {"name": "r²SCAN+rVV10, with Bader's analysis of the density", "program": "our DFT code", "known_error": "In our tests on over 100 crystals, our DFT code's and VASP's mean charges of an element differed by 0.01 e in the median, and by about 0.3 e at most, in perchlorates, where our DFT code's match a calculation with all the electrons."}, "notes": ["A Bader charge is not an oxidation state: in a salt it's usually smaller, and in an alloy it also counts how the atoms share the space.", "Our own script averages the atoms' charges, and gives any maximum of the density on a bond between two like atoms of a non-metal or metalloid to those atoms.", "The values leave out spin–orbit coupling.", "The remaining notes are on the crystal's structure and ground state.", "The gap in r²SCAN+rVV10 is typically 20 to 30% too narrow, by our tests."], "caution": "The crystal's structure or ground state is in some doubt; see the notes after the results.", "structure": {"cell": {"a": 4.869, "c": 20.296}, "sites": [["Al", "6c", 0, 0, 0.1667], ["Sb", "6c", 0, 0, 0.4013], ["O", "18f", 0.0003, 0.3528, 0.5511]], "relaxed_in": "r²SCAN+rVV10", "starting_structure": "a calculated one from the Alexandria database"}, "values": {"mean_charges_e": {"Al": 2.6, "Sb": 1.91, "O": -1.5}, "mean_basin_volumes_Å3": {"Al": 3.1, "Sb": 24.1, "O": 13.8}}, "ground_state": {"method": "r²SCAN+rVV10", "program": "our DFT code", "energy_above_hull_meV_per_atom": 1, "magnetic_order": "none"}, "notes_on_the_results": {"notes": ["The remaining notes are on the crystal's structure and ground state.", "Learned potentials relaxed some other structures of this formula and put them higher, and DFT didn't calculate them, so one may still be lower."]}, "run_times": {"this_property": ["Our DFT code, r²SCAN+rVV10 single point with Bader charges (10 atoms, 320 k-points): 17 s on 4 vCPUs (AMD EPYC)."]}}